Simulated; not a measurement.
{"material": "amorphous SiO₂/largely crystalline HfO₂ with an oxide layer of 75% Ca and 25% Zr", "family": "dipole layers between amorphous silica and largely crystalline hafnia", "design": {"dopant": "Ca", "codopant": "Zr", "share": 25}, "added_cations_1e14_per_cm2": {"Ca": 5.44, "Zr": 1.81}, "method": "Learned potentials made this structure. NEP89 quenched the two films, and PET-MAD relaxed them, and then, with every mass set to 25 u, melted the middle of the stack at 5000 K, held it at 3200 K for 4.5 ps, cooled it to 1400 K in 9 ps and then to 100 K, and relaxed it. r²SCAN at 500 eV (PAW, Γ point, dipole correction) then relaxed it for up to 12 steps, towards 0.12 eV/Å. Atoms tagged 0 stayed where the potentials put them, and those tagged 2 moved as one body. The undoped stacks' and crystalline oxides' values were calculated beforehand in the DFT code, with the same PAW files. A threshold shift is the vacuum step of a blank, which is the same stack with a layer of HfO₂, less this stack's.", "check_against_measurements": "This method missed its check: for six elements, differences between mean shifts were 0.32 V off, where 0.25 was allowed and predicting no change gives 0.44. That supports a large change's direction, and not its size. The other quantities are unchecked. No measured shift was compared for Ca. No measured shift was compared for Zr.", "limits": "There is no silicon channel, gate metal or fixed charge, and the layer was put at the interface by hand. The potentials have no explicit long-range electrostatics. PET-MAD's energies favour large dipoles more than r²SCAN's do, so it probably exaggerates differences between layers. The slab's free faces can set its gap. The melt's height is fixed by an assumed volume for each oxide, which the added thickness mostly repeats.", "note": "This is one small glass. Its step scatters from glass to glass by 0.6 to 1.2 V, depending on the layer, so only the mean of many is a prediction. A state's shares are as the DFT code divides it among the atoms, and another division would give other shares.", "zero_of_the_shifts": "The blank only adds HfO₂ to HfO₂, which should shift nothing, yet its vacuum step lies 0.26 ± 0.05 V from that of the stack with no layer, for an unknown cause. So the zero of these shifts is unsure by about that much, and those from the blank were mostly more negative than the measured ones.", "threshold_shift_of_all_cells_V": {"mean": -0.646, "standard_error": 0.07, "cells": 127, "mean_from_the_stack_with_no_layer": -0.382}, "r2SCAN": {"vacuum_step_hafnia_less_silica_eV": -0.693, "slab_gap_eV": 3.798, "highest_filled_state_shares": {"O": 0.95, "Si": 0.0, "Hf": 0.03, "Zr": 0.0, "Ca": 0.01}, "lowest_empty_state_shares": {"O": 0.56, "Si": 0.04, "Hf": 0.16, "Zr": 0.07, "Ca": 0.16}, "threshold_shift_V": -0.8, "largest_force_left_eV_per_angstrom": 0.184, "dopants": {"Ca": {"effective_coordination_number": 4.85, "oxygen_bond_angstrom": 2.345, "share_of_its_oxygens_on_Si": 0.45, "share_of_its_oxygens_on_Hf": 0.68}, "Zr": {"effective_coordination_number": 4.63, "oxygen_bond_angstrom": 2.045, "share_of_its_oxygens_on_Si": 0.3, "share_of_its_oxygens_on_Hf": 0.5}}, "Si_O_Si_bridges": 41, "oxygens_on_one_Si": 15, "O_O_bonds": 0}, "HSE06_on_that_structure": {"vacuum_step_hafnia_less_silica_eV": -0.796, "slab_gap_eV": 4.79}, "structure_from_the_learned_potentials": {"cell_angstrom": [10.5, 10.5, 29.0], "elements": "O Si Si O O Si Si O O Si O O Si O O O O O Si O O O O O O O O O Si O O Si O O O Si Si O O O Si O O O Si O O Si O O Si Si Si O Si O O O O Si O O Si Si Si O Si Si O O O O Hf Hf O Hf Hf O O O Hf Hf O O O O O O O O O O Hf O O O Hf Hf Hf O O O O O O Hf O Hf O O O O O O O O O Hf Hf Hf O O O Hf O O O Hf O O Hf Hf Hf O O Hf O O Hf O O Hf O Hf O Zr Ca O Zr O O Ca O O Ca Ca O O Ca O O Ca", "tags": "100010111110100100110000101010101110111100001000010111000110101000100110121112112212122212122221121221112221121211222221211111121211212222111122111111111111111111", "positions_angstrom": [[10.09, 0.227, 9.789], [2.773, 7.508, 6.177], [5.548, 6.995, 6.981], [3.584, 1.217, 7.922], [2.659, 1.39, 10.275], [3.217, 6.475, 8.687], [0.094, 4.745, 10.577], [2.522, 2.651, 12.611], [4.738, 10.349, 9.959], [2.498, 2.014, 14.128], [7.684, 2.634, 9.292], [2.497, 7.604, 7.776], [1.735, 2.192, 11.292], [8.548, 8.969, 6.019], [0.393, 4.509, 6.755], [6.308, 8.677, 11.37], [6.854, 7.806, 7.493], [10.115, 5.268, 9.118], [4.044, 1.241, 9.472], [4.05, 5.856, 18.548], [9.142, 8.653, 8.589], [6.147, 5.694, 6.219], [2.276, 0.732, 5.789], [8.913, 0.657, 7.556], [1.103, 3.467, 10.51], [10.33, 0.14, 5.412], [0.667, 1.105, 11.893], [8.212, 4.478, 7.463], [9.738, 0.561, 11.327], [4.796, 1.503, 5.639], [9.407, 4.262, 11.538], [2.027, 4.667, 6.709], [3.013, 6.831, 10.257], [9.946, 4.122, 16.365], [5.059, 2.423, 10.001], [0.05, 9.358, 9.009], [6.236, 3.412, 9.474], [1.901, 3.164, 15.112], [5.837, 0.505, 12.326], [9.37, 9.713, 12.108], [6.69, 4.342, 6.92], [7.545, 0.778, 5.295], [4.416, 7.71, 6.024], [2.776, 3.269, 6.299], [6.086, 10.224, 10.902], [5.593, 3.934, 8.062], [2.401, 5.958, 5.741], [9.656, 5.201, 7.571], [9.346, 6.672, 6.96], [7.227, 3.712, 12.626], [8.824, 0.057, 6.024], [8.763, 3.117, 12.502], [1.621, 7.381, 11.013], [0.864, 8.405, 10.017], [1.202, 10.078, 6.117], [2.55, 5.073, 8.197], [4.798, 6.534, 8.341], [0.749, 6.05, 11.289], [5.232, 5.438, 12.575], [6.364, 1.635, 6.052], [6.527, 4.733, 10.367], [6.475, 1.238, 7.635], [6.682, 5.142, 11.94], [3.366, 1.736, 6.406], [7.773, 1.135, 8.618], [0.888, 9.844, 7.707], [2.425, 5.828, 18.896], [8.456, 7.984, 7.285], [6.737, 3.186, 5.807], [7.678, 6.348, 12.352], [7.336, 0.156, 9.882], [1.851, 8.677, 5.523], [4.551, 7.922, 19.638], [4.574, 2.162, 23.279], [1.534, 0.776, 14.53], [8.09, 3.152, 19.604], [0.879, 8.351, 19.465], [2.823, 1.013, 23.703], [1.645, 4.438, 18.111], [6.056, 9.878, 20.018], [2.821, 10.079, 22.175], [6.327, 10.077, 22.174], [1.166, 9.544, 17.814], [4.574, 3.414, 21.697], [9.479, 7.909, 14.029], [6.326, 8.705, 23.644], [9.824, 8.704, 23.655], [8.085, 8.666, 21.692], [8.281, 9.59, 18.002], [2.822, 6.266, 23.704], [4.172, 8.537, 17.812], [4.574, 0.69, 21.888], [9.822, 4.824, 22.18], [8.074, 5.942, 21.884], [6.325, 1.012, 23.702], [3.114, 9.915, 20.046], [1.099, 3.083, 19.564], [4.574, 7.412, 23.276], [3.058, 9.701, 16.844], [1.066, 8.666, 21.692], [8.076, 3.416, 21.695], [9.596, 7.273, 19.379], [6.408, 7.314, 19.442], [9.906, 9.806, 20.007], [1.073, 0.693, 21.886], [2.821, 4.825, 22.182], [4.573, 5.939, 21.889], [0.04, 2.35, 15.685], [9.947, 4.487, 19.892], [6.326, 3.454, 23.65], [9.698, 0.555, 16.077], [8.076, 0.693, 21.884], [7.992, 4.438, 18.095], [2.68, 4.688, 20.168], [1.073, 3.415, 21.7], [2.82, 8.705, 23.644], [6.324, 6.264, 23.702], [8.076, 2.16, 23.277], [6.324, 4.826, 22.179], [9.842, 5.544, 17.914], [4.575, 8.664, 21.692], [6.417, 4.633, 20.162], [2.589, 7.222, 19.966], [4.717, 3.982, 19.45], [3.974, 9.577, 15.039], [6.953, 4.392, 15.334], [9.877, 1.96, 19.787], [8.076, 7.412, 23.275], [6.903, 9.122, 14.256], [9.82, 3.452, 23.653], [7.975, 8.465, 19.578], [9.743, 0.569, 18.208], [1.07, 7.413, 23.276], [1.2, 6.723, 18.134], [9.821, 6.26, 23.704], [9.824, 10.074, 22.177], [9.824, 1.009, 23.705], [1.072, 5.941, 21.888], [4.573, 0.766, 19.462], [3.186, 2.346, 19.45], [6.022, 2.221, 19.523], [5.515, 0.208, 14.35], [2.824, 3.455, 23.655], [1.073, 2.159, 23.282], [4.06, 1.792, 14.434], [6.884, 3.111, 16.777], [5.388, 3.6, 14.021], [9.512, 3.024, 13.904], [8.006, 8.316, 12.812], [0.832, 1.971, 17.64], [5.048, 3.563, 17.446], [0.726, 9.405, 13.553], [9.041, 6.753, 16.634], [4.018, 0.743, 17.49], [4.452, 7.493, 12.106], [8.586, 8.877, 15.979], [6.479, 1.571, 15.356], [8.188, 1.887, 17.929], [3.0, 2.788, 17.056], [8.688, 1.724, 11.68], [2.172, 8.082, 12.332], [8.872, 5.45, 14.838]]}, "structure_after_r2SCAN": {"cell_angstrom": [10.5, 10.5, 29.0], "elements": "O Si Si O O Si Si O O Si O O Si O O O O O Si O O O O O O O O O Si O O Si O O O Si Si O O O Si O O O Si O O Si O O Si Si Si O Si O O O O Si O O Si Si Si O Si Si O O O O Hf Hf O Hf Hf O O O Hf Hf O O O O O O O O O O Hf O O O Hf Hf Hf O O O O O O Hf O Hf O O O O O O O O O Hf Hf Hf O O O Hf O O O Hf O O Hf Hf Hf O O Hf O O Hf O O Hf O Hf O Zr Ca O Zr O O Ca O O Ca Ca O O Ca O O Ca", "tags": "100010111110100100110000101010101110111100001000010111000110101000100110121112112212122212122221121221112221121211222221211111121211212222111122111111111111111111", "positions_angstrom": [[10.112, 0.228, 9.794], [2.773, 7.508, 6.177], [5.548, 6.995, 6.981], [3.584, 1.217, 7.922], [2.655, 1.289, 10.231], [3.217, 6.475, 8.687], [0.166, 4.758, 10.562], [2.778, 2.777, 12.37], [4.763, 10.263, 9.864], [2.838, 2.116, 13.854], [7.665, 2.62, 9.307], [2.497, 7.604, 7.776], [1.84, 2.301, 11.155], [8.548, 8.969, 6.019], [0.393, 4.509, 6.755], [6.354, 8.594, 11.298], [6.854, 7.806, 7.493], [10.115, 5.268, 9.118], [4.055, 1.167, 9.456], [4.839, 5.539, 18.207], [9.142, 8.653, 8.589], [6.147, 5.694, 6.219], [2.276, 0.732, 5.789], [8.913, 0.657, 7.556], [1.292, 3.598, 10.35], [10.33, 0.14, 5.412], [0.659, 1.406, 11.797], [8.212, 4.478, 7.463], [9.833, 0.605, 11.34], [4.796, 1.503, 5.639], [9.596, 4.114, 11.577], [2.027, 4.667, 6.709], [3.009, 6.815, 10.251], [10.644, 4.127, 16.05], [5.043, 2.357, 9.976], [0.05, 9.358, 9.009], [6.197, 3.377, 9.486], [2.306, 3.177, 14.945], [5.919, 0.457, 12.157], [9.604, 9.737, 12.148], [6.69, 4.342, 6.92], [7.545, 0.778, 5.295], [4.416, 7.71, 6.024], [2.776, 3.269, 6.299], [6.123, 10.108, 10.776], [5.593, 3.934, 8.062], [2.401, 5.958, 5.741], [9.656, 5.201, 7.571], [9.346, 6.672, 6.96], [7.34, 3.73, 12.658], [8.824, 0.057, 6.024], [8.833, 3.02, 12.528], [1.664, 7.398, 11.027], [0.875, 8.404, 10.015], [1.202, 10.078, 6.117], [2.55, 5.073, 8.197], [4.798, 6.534, 8.341], [0.734, 6.088, 11.301], [5.455, 5.58, 12.792], [6.364, 1.635, 6.052], [6.408, 4.659, 10.437], [6.475, 1.238, 7.635], [6.768, 5.143, 11.953], [3.366, 1.736, 6.406], [7.773, 1.135, 8.618], [0.888, 9.844, 7.707], [3.19, 5.448, 18.509], [8.456, 7.984, 7.285], [6.737, 3.186, 5.807], [7.883, 6.299, 12.069], [7.369, 0.076, 9.798], [1.851, 8.677, 5.523], [5.305, 7.545, 19.248], [5.37, 1.776, 22.891], [1.838, 0.897, 14.153], [8.89, 2.8, 19.196], [1.625, 7.942, 19.158], [3.619, 0.627, 23.315], [2.582, 4.03, 17.714], [6.877, 9.551, 19.656], [3.617, 9.693, 21.787], [7.122, 9.692, 21.786], [1.893, 9.191, 17.514], [5.369, 3.029, 21.309], [9.568, 7.719, 13.858], [7.122, 8.319, 23.256], [10.62, 8.318, 23.267], [8.88, 8.281, 21.304], [8.918, 9.462, 17.769], [3.617, 5.88, 23.316], [4.992, 8.087, 17.356], [5.37, 0.304, 21.5], [10.617, 4.438, 21.792], [8.869, 5.557, 21.496], [7.12, 0.627, 23.314], [3.999, 9.513, 19.563], [1.847, 2.764, 19.157], [5.369, 7.026, 22.888], [3.762, 9.28, 16.585], [1.861, 8.28, 21.304], [8.872, 3.031, 21.307], [10.343, 6.938, 19.153], [7.184, 6.97, 19.093], [10.72, 9.442, 19.635], [1.868, 0.308, 21.498], [3.616, 4.44, 21.794], [5.368, 5.554, 21.501], [0.465, 2.19, 15.523], [10.764, 4.126, 19.497], [7.121, 3.068, 23.262], [10.458, -0.021, 15.699], [8.872, 0.307, 21.495], [8.69, 4.203, 17.841], [3.454, 4.319, 19.789], [1.868, 3.029, 21.312], [3.615, 8.32, 23.255], [7.119, 5.879, 23.314], [8.872, 1.774, 22.889], [7.119, 4.44, 21.791], [10.381, 5.37, 17.618], [5.37, 8.279, 21.304], [7.14, 4.195, 19.786], [3.358, 6.847, 19.592], [5.453, 3.65, 18.983], [4.283, 9.322, 14.638], [7.554, 4.377, 15.248], [10.593, 1.578, 19.357], [8.871, 7.026, 22.887], [7.102, 9.072, 14.036], [10.615, 3.066, 23.265], [8.708, 8.158, 19.231], [10.602, 0.128, 17.797], [1.866, 7.027, 22.888], [1.912, 6.317, 17.805], [10.616, 5.875, 23.316], [10.62, 9.688, 21.789], [10.619, 0.623, 23.316], [1.867, 5.555, 21.5], [5.414, 0.417, 19.031], [4.052, 1.961, 19.066], [6.965, 1.874, 18.758], [5.807, 0.21, 14.119], [3.619, 3.069, 23.267], [1.868, 1.773, 22.894], [4.391, 1.817, 14.249], [7.607, 2.867, 16.43], [5.618, 3.903, 14.374], [9.639, 2.821, 13.907], [8.198, 8.248, 12.584], [1.584, 1.633, 17.274], [5.66, 3.309, 16.955], [0.827, 9.43, 13.772], [9.499, 6.683, 16.508], [4.84, 0.317, 17.065], [4.507, 7.69, 12.573], [8.735, 8.701, 15.752], [6.962, 1.47, 15.048], [9.357, 1.831, 17.108], [3.676, 2.316, 16.633], [8.642, 1.637, 11.699], [2.207, 8.078, 12.363], [9.427, 5.432, 14.595]]}, "run_times": ["melt and quench of 2 cells with the learned potential PET-MAD, 64 runs (162 atoms): 1,955 to 5,903 s each on 4 vCPUs (AMD EPYC, Intel Xeon).", "r²SCAN relaxation, 127 runs (162 atoms): 81 to 926 s each on 16 vCPUs (AMD EPYC, Intel Xeon).", "HSE06 single point, 4 runs (162 atoms): 489 to 983 s each on 16 vCPUs (AMD EPYC, Intel Xeon)."]}